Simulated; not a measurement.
{"formula": "SrAgAlF6", "space_group": "P-31c", "property": "electric field gradients and quadrupole couplings", "method": {"name": "r²SCAN", "program": "dft", "known_error": "In our tests on 74 crystals, 83 quadrupole couplings of various elements lay typically 10% from the measured ones, and within 25% four times in five, though small ones can be far off."}, "notes": ["The gradients are for atoms at rest. Vzz is the tensor's principal value of largest size. A coupling is the size of eQVzz/h, for the isotope's tabulated quadrupole moment Q (Stone, IAEA, INDC(NDS)-0833, 2021).", "The remaining notes are on the crystal's structure and ground state.", "r²SCAN puts Cu's and Ag's filled d levels too high, so such a compound's gap is typically 1 to 2 eV too narrow, and can close."], "caution": "Some of these results are doubtful; see the notes after them.", "structure": {"cell": {"a": 5.661, "c": 9.487}, "sites": [["Ag", "2c", "1/3", "2/3", 0.25], ["Sr", "2b", 0, 0, 0], ["Al", "2d", "2/3", "1/3", 0.25], ["F", "12i", 0.0791, 0.3972, 0.6395]], "relaxed_in": "r²SCAN", "starting_structure": "a calculated one from the Open Quantum Materials Database"}, "values": {"sites": {"Ag": {"Vzz_1e21_V_per_m2": 5.62, "asymmetry": 0.0}, "Sr": {"Vzz_1e21_V_per_m2": 3.02, "asymmetry": 0.0, "isotope": "87Sr", "quadrupole_coupling_size_MHz": 22.3, "highest_NQR_line_MHz": 3.71}, "Al": {"Vzz_1e21_V_per_m2": -0.036, "asymmetry": 0.0, "Vzz_axis": "along c", "isotope": "27Al", "quadrupole_coupling_size_MHz": 0.126, "highest_NQR_line_MHz": 0.038}, "F": {"Vzz_1e21_V_per_m2": 5.79, "asymmetry": 0.82}}}, "ground_state": {"method": "r²SCAN", "program": "dft", "energy_above_hull_meV_per_atom": 45, "magnetic_order": "none"}, "notes_on_the_results": {"notes": ["By Löwdin's projections, Al's p orbital along the axis of Vzz holds 0.36 electrons, and the two across it 0.38 each on average. These counts move charge from anions to cations, so they compare only between sites with like neighbours, and to about 0.03 electron. In our tests an imbalance of under 0.2 electron followed the gradient poorly.", "Where the asymmetry is near 1, Vzz's sign and axis say little."]}, "run_times": {"this_property": ["r²SCAN single point with electric field gradients (18 atoms, 196 k-points): 14 s on 4 vCPUs (AMD EPYC).", "r²SCAN single point (18 atoms, 196 k-points): 20 s on 4 vCPUs (AMD EPYC).", "Together these used 2.3 vCPU-minutes."]}}